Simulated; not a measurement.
{"material": "amorphous SiO₂/largely crystalline HfO₂ with an oxide layer of Lu", "family": "dipole layers between amorphous silica and largely crystalline hafnia", "design": {"dopant": "Lu", "codopant": null, "share": 50}, "added_cations_1e14_per_cm2": {"Lu": 7.26}, "method": "Learned potentials made this structure. NEP89 quenched the two films, and PET-MAD relaxed them, and then, with every mass set to 25 u, melted the middle of the stack at 5000 K, held it at 3200 K for 4.5 ps, cooled it to 1400 K in 9 ps and then to 100 K, and relaxed it. r²SCAN at 500 eV (PAW, Γ point, dipole correction) then relaxed it for up to 12 steps, towards 0.12 eV/Å. Atoms tagged 0 stayed where the potentials put them, and those tagged 2 moved as one body. The undoped stacks' and crystalline oxides' values were calculated beforehand in the DFT code, with the same PAW files. A threshold shift is the vacuum step of a blank, which is the same stack with a layer of HfO₂, less this stack's.", "check_against_measurements": "This method missed its check: for six elements, differences between mean shifts were 0.32 V off, where 0.25 was allowed and predicting no change gives 0.44. That supports a large change's direction, and not its size. The other quantities are unchecked. No measured shift was compared for Lu.", "limits": "There is no silicon channel, gate metal or fixed charge, and the layer was put at the interface by hand. The potentials have no explicit long-range electrostatics. PET-MAD's energies favour large dipoles more than r²SCAN's do, so it probably exaggerates differences between layers. The slab's free faces can set its gap. The melt's height is fixed by an assumed volume for each oxide, which the added thickness mostly repeats.", "note": "This is one small glass. Its step scatters from glass to glass by 0.6 to 1.2 V, depending on the layer, so only the mean of many is a prediction. A state's shares are as the DFT code divides it among the atoms, and another division would give other shares.", "zero_of_the_shifts": "The blank only adds HfO₂ to HfO₂, which should shift nothing, yet its vacuum step lies 0.26 ± 0.05 V from that of the stack with no layer, for an unknown cause. So the zero of these shifts is unsure by about that much, and those from the blank were mostly more negative than the measured ones. This layer's mean shift is negative from the blank and positive from the stack with no layer, so the calculation doesn't show which way it moves a threshold.", "threshold_shift_of_all_cells_V": {"mean": -0.252, "standard_error": 0.076, "cells": 128, "mean_from_the_stack_with_no_layer": 0.013}, "r2SCAN": {"vacuum_step_hafnia_less_silica_eV": -2.147, "slab_gap_eV": 3.761, "highest_filled_state_shares": {"O": 0.91, "Si": 0.03, "Hf": 0.0, "Lu": 0.06}, "lowest_empty_state_shares": {"O": 0.4, "Si": 0.0, "Hf": 0.6, "Lu": 0.0}, "threshold_shift_V": 0.765, "largest_force_left_eV_per_angstrom": 0.077, "dopants": {"Lu": {"effective_coordination_number": 5.06, "oxygen_bond_angstrom": 2.192, "share_of_its_oxygens_on_Si": 0.42, "share_of_its_oxygens_on_Hf": 0.65}}, "Si_O_Si_bridges": 42, "oxygens_on_one_Si": 12, "O_O_bonds": 0}, "structure_from_the_learned_potentials": {"cell_angstrom": [10.5, 10.5, 29.0], "elements": "O O O O O O O O Si O Si O O O Si O Si O O Si O Si O O Si Si Si O O O Si O O O Si O Si O O O Si O O O O O O O O Si Si Si Si O Si O O O O Si O O Si O Si O Si O O O Si Si Hf O O Hf Hf O O O O Hf O O O O O Hf O Hf O O O O Hf O O Hf O Hf O Hf O O O O O O Hf O O O O Hf Hf Hf O Hf O O Hf O O O Hf O Hf O O O Hf Hf O O Hf O Hf O O O Hf O Hf O O Lu O O O Lu O Lu Lu Lu Lu Lu O O O O O O Lu O", "tags": "00101010110110110010100000011110010101010110100010100010111100111010101121212222121221211112112121121212221122221211212211212212212211211112121111111111111111111111", "positions_angstrom": [[5.346, 7.885, 5.474], [6.791, 5.822, 5.875], [7.195, 1.783, 10.396], [0.037, 2.566, 6.69], [8.72, 7.41, 10.835], [3.437, 4.273, 8.109], [0.029, 4.972, 15.24], [1.665, 0.792, 5.722], [6.176, 7.078, 13.518], [7.098, 0.679, 12.878], [1.586, 2.216, 6.484], [7.348, 5.335, 9.903], [3.959, 2.222, 9.878], [2.336, 8.826, 7.22], [8.215, 0.939, 9.426], [1.542, 3.282, 9.737], [7.77, 0.373, 6.323], [4.191, 5.452, 5.851], [6.027, 2.974, 12.596], [1.474, 7.513, 7.697], [5.078, 0.608, 11.408], [8.383, 5.905, 6.144], [7.542, 0.557, 7.918], [5.347, 9.317, 7.671], [9.937, 8.491, 5.934], [5.214, 8.133, 8.785], [2.143, 9.734, 5.859], [10.323, 2.954, 16.883], [6.347, 6.779, 11.922], [4.108, 8.152, 9.921], [3.58, 1.017, 10.948], [5.153, 6.782, 7.87], [8.458, 3.424, 8.01], [5.996, 8.717, 13.84], [2.932, 2.97, 8.924], [8.335, 8.96, 12.799], [5.375, 6.476, 6.273], [0.031, 9.244, 11.493], [8.534, 5.994, 7.769], [2.318, 8.308, 11.885], [9.028, 3.075, 6.512], [10.456, 2.636, 11.723], [9.778, 4.43, 9.822], [8.937, 9.77, 6.024], [2.746, 10.279, 10.214], [9.098, 7.178, 5.398], [3.725, 9.862, 5.418], [1.899, 6.135, 6.917], [9.678, 1.703, 9.425], [8.52, 4.809, 8.88], [8.964, 8.952, 11.278], [2.922, 4.879, 6.678], [5.168, 9.394, 6.042], [10.449, 7.977, 7.389], [0.991, 8.766, 12.716], [0.84, 8.941, 5.155], [8.41, 10.013, 10.214], [2.775, 1.555, 12.198], [4.924, 6.163, 14.036], [10.488, 2.976, 10.175], [6.382, 10.398, 5.609], [2.355, 1.893, 7.871], [2.624, 8.644, 10.304], [6.594, 7.947, 9.593], [6.324, 1.61, 11.785], [8.192, 1.866, 5.815], [7.288, 9.821, 13.698], [2.261, 3.598, 5.886], [1.675, 7.702, 9.327], [8.988, 4.465, 5.66], [0.208, 3.388, 15.34], [7.226, 6.82, 10.557], [4.025, 2.343, 23.42], [10.216, 0.221, 16.451], [2.736, 4.096, 23.79], [5.571, 7.566, 18.323], [1.36, 4.094, 22.32], [0.237, 9.345, 22.023], [8.017, 5.838, 21.829], [8.012, 9.34, 21.828], [1.431, 9.253, 18.144], [4.022, 9.343, 23.42], [9.28, 0.339, 19.346], [5.49, 5.844, 22.022], [5.176, 7.593, 23.841], [7.304, 4.049, 19.914], [2.763, 9.343, 21.837], [6.068, 4.037, 17.508], [7.455, 6.316, 14.228], [0.656, 4.079, 18.404], [7.302, 1.975, 17.941], [7.981, 7.592, 23.781], [6.839, 0.603, 20.199], [4.764, 2.564, 18.194], [1.359, 7.596, 22.322], [1.626, 7.565, 20.153], [2.731, 0.593, 23.791], [2.908, 9.379, 19.647], [4.508, 5.694, 18.022], [4.027, 5.843, 23.418], [6.842, 9.332, 18.181], [6.611, 4.094, 22.315], [2.156, 2.533, 18.071], [10.422, 7.596, 23.845], [5.178, 4.093, 23.842], [2.733, 7.596, 23.793], [4.179, 0.608, 19.775], [1.704, 4.148, 20.161], [9.27, 9.343, 23.412], [2.767, 5.847, 21.836], [0.24, 2.345, 22.024], [5.486, 9.345, 22.025], [1.683, 0.572, 20.163], [9.272, 2.344, 23.413], [5.606, 0.575, 18.287], [1.075, 9.358, 15.739], [5.173, 0.594, 23.844], [3.307, 2.48, 19.804], [7.98, 0.596, 23.777], [10.42, 0.594, 23.841], [0.478, 7.389, 18.408], [7.749, 10.212, 15.159], [7.983, 4.096, 23.79], [6.846, 7.532, 20.153], [6.603, 0.595, 22.312], [8.014, 2.352, 21.829], [8.073, 9.349, 19.744], [0.243, 5.846, 22.028], [10.425, 4.092, 23.843], [9.332, 7.808, 19.506], [1.357, 0.594, 22.32], [9.272, 5.842, 23.415], [10.32, 7.787, 16.532], [9.817, 5.544, 18.63], [6.606, 7.595, 22.311], [7.016, 5.931, 18.014], [3.198, 5.777, 19.722], [4.294, 9.359, 18.005], [4.141, 7.604, 19.804], [2.765, 2.341, 21.838], [8.128, 5.939, 19.657], [5.488, 2.345, 22.024], [8.216, 2.168, 19.736], [10.04, 2.769, 19.388], [1.735, 2.916, 14.942], [3.752, 6.183, 15.942], [2.656, 8.021, 15.64], [4.258, 4.164, 20.199], [9.718, 2.442, 14.471], [8.482, 1.503, 15.984], [7.23, 3.635, 15.941], [6.174, 4.284, 14.212], [1.003, 1.691, 13.18], [4.336, 9.394, 15.773], [3.422, 2.186, 16.271], [0.545, 0.886, 18.308], [5.272, 7.561, 16.352], [1.139, 10.057, 13.731], [0.381, 7.7, 13.752], [4.674, 4.075, 15.876], [1.868, 5.822, 18.029], [5.161, 0.812, 16.319], [9.504, 6.683, 14.893], [2.553, 0.224, 16.023]]}, "structure_after_r2SCAN": {"cell_angstrom": [10.5, 10.5, 29.0], "elements": "O O O O O O O O Si O Si O O O Si O Si O O Si O Si O O Si Si Si O O O Si O O O Si O Si O O O Si O O O O O O O O Si Si Si Si O Si O O O O Si O O Si O Si O Si O O O Si Si Hf O O Hf Hf O O O O Hf O O O O O Hf O Hf O O O O Hf O O Hf O Hf O Hf O O O O O O Hf O O O O Hf Hf Hf O Hf O O Hf O O O Hf O Hf O O O Hf Hf O O Hf O Hf O O O Hf O Hf O O Lu O O O Lu O Lu Lu Lu Lu Lu O O O O O O Lu O", "tags": "00101010110110110010100000011110010101010110100010100010111100111010101121212222121221211112112121121212221122221211212211212212212211211112121111111111111111111111", "positions_angstrom": [[5.346, 7.885, 5.474], [6.791, 5.822, 5.875], [7.326, 1.662, 10.406], [0.037, 2.566, 6.69], [8.776, 7.292, 10.649], [3.437, 4.273, 8.109], [0.197, 4.75, 15.148], [1.665, 0.792, 5.722], [6.259, 6.881, 13.433], [7.041, 0.523, 12.893], [1.586, 2.216, 6.484], [7.29, 5.284, 9.838], [3.946, 2.188, 9.87], [2.336, 8.826, 7.22], [8.312, 0.883, 9.368], [1.545, 3.319, 9.714], [7.77, 0.373, 6.323], [4.191, 5.452, 5.851], [6.038, 2.811, 12.463], [1.474, 7.513, 7.697], [5.158, 0.445, 11.219], [8.383, 5.905, 6.144], [7.542, 0.557, 7.918], [5.347, 9.317, 7.671], [9.937, 8.491, 5.934], [5.214, 8.133, 8.785], [2.143, 9.734, 5.859], [10.534, 2.69, 16.754], [6.4, 6.716, 11.836], [4.129, 8.123, 9.926], [3.645, 0.929, 10.89], [5.153, 6.782, 7.87], [8.458, 3.424, 8.01], [6.093, 8.519, 13.791], [2.932, 2.97, 8.924], [8.367, 8.842, 12.583], [5.375, 6.476, 6.273], [0.115, 9.076, 11.388], [8.534, 5.994, 7.769], [2.391, 8.156, 11.846], [9.028, 3.075, 6.512], [10.52, 2.516, 11.662], [9.748, 4.401, 9.858], [8.937, 9.77, 6.024], [2.725, 10.224, 10.207], [9.098, 7.178, 5.398], [3.725, 9.862, 5.418], [1.899, 6.135, 6.917], [9.745, 1.686, 9.337], [8.52, 4.809, 8.88], [9.051, 8.824, 11.099], [2.922, 4.879, 6.678], [5.168, 9.394, 6.042], [10.449, 7.977, 7.389], [1.032, 8.566, 12.624], [0.84, 8.941, 5.155], [8.577, 9.924, 10.054], [2.965, 1.426, 12.235], [5.023, 5.935, 13.911], [10.507, 2.952, 10.136], [6.382, 10.398, 5.609], [2.355, 1.893, 7.871], [2.64, 8.586, 10.283], [6.615, 7.96, 9.562], [6.37, 1.434, 11.706], [8.192, 1.866, 5.815], [7.378, 9.622, 13.589], [2.261, 3.598, 5.886], [1.688, 7.653, 9.317], [8.988, 4.465, 5.66], [0.386, 3.168, 15.223], [7.238, 6.779, 10.458], [4.376, 2.025, 23.231], [10.409, -0.046, 16.333], [3.087, 3.778, 23.601], [5.861, 7.28, 18.128], [1.71, 3.777, 22.132], [0.588, 9.027, 21.835], [8.368, 5.52, 21.641], [8.362, 9.022, 21.64], [1.696, 8.956, 17.979], [4.372, 9.025, 23.232], [9.571, 0.047, 19.202], [5.841, 5.526, 21.834], [5.527, 7.275, 23.653], [7.582, 3.751, 19.755], [3.114, 9.025, 21.649], [6.274, 3.773, 17.354], [7.557, 6.114, 14.097], [0.94, 3.782, 18.242], [7.57, 1.67, 17.762], [8.332, 7.274, 23.593], [7.134, 0.293, 20.012], [5.029, 2.255, 18.008], [1.71, 7.278, 22.133], [1.942, 7.24, 19.966], [3.082, 0.275, 23.603], [3.205, 9.079, 19.451], [4.801, 5.38, 17.862], [4.378, 5.525, 23.229], [7.122, 9.026, 17.989], [6.961, 3.776, 22.126], [2.423, 2.237, 17.89], [10.773, 7.278, 23.657], [5.528, 3.776, 23.654], [3.084, 7.278, 23.605], [4.485, 0.306, 19.596], [2.02, 3.844, 19.976], [9.621, 9.025, 23.224], [3.118, 5.529, 21.648], [0.59, 2.027, 21.835], [5.837, 9.027, 21.836], [2.0, 0.269, 19.984], [9.623, 2.026, 23.225], [5.878, 0.272, 18.085], [1.244, 9.096, 15.606], [5.524, 0.276, 23.656], [3.608, 2.175, 19.613], [8.331, 0.278, 23.589], [10.771, 0.276, 23.653], [0.757, 7.089, 18.242], [7.996, 9.914, 15.013], [8.334, 3.778, 23.602], [7.146, 7.231, 19.973], [6.954, 0.277, 22.124], [8.365, 2.034, 21.641], [8.363, 9.051, 19.551], [0.593, 5.528, 21.84], [10.775, 3.774, 23.655], [9.623, 7.51, 19.336], [1.708, 0.277, 22.131], [9.622, 5.524, 23.227], [10.506, 7.527, 16.419], [10.121, 5.25, 18.499], [6.957, 7.277, 22.123], [7.309, 5.648, 17.822], [3.502, 5.473, 19.536], [4.56, 9.072, 17.825], [4.448, 7.302, 19.611], [3.116, 2.023, 21.65], [8.413, 5.642, 19.468], [5.838, 2.027, 21.836], [8.503, 1.87, 19.55], [10.333, 2.478, 19.247], [1.904, 2.692, 14.821], [3.882, 5.897, 15.833], [2.805, 7.742, 15.491], [4.567, 3.856, 20.005], [9.886, 2.23, 14.354], [8.68, 1.229, 15.83], [7.41, 3.383, 15.775], [6.297, 4.066, 14.078], [1.098, 1.482, 13.049], [4.509, 9.111, 15.591], [3.637, 1.903, 16.07], [0.818, 0.602, 18.148], [5.448, 7.262, 16.189], [1.202, 9.845, 13.636], [0.42, 7.484, 13.631], [4.844, 3.805, 15.733], [2.162, 5.525, 17.812], [5.389, 0.516, 16.124], [9.605, 6.439, 14.818], [2.739, -0.046, 15.858]]}, "run_times": ["melt and quench of 2 cells with the learned potential PET-MAD, 64 runs (164 atoms): 2,737 to 4,659 s each on 4 vCPUs (AMD EPYC, Intel Xeon).", "r²SCAN relaxation, 128 runs (164 atoms): 130 to 1,307 s each on 16 vCPUs (AMD EPYC, Intel Xeon).", "HSE06 single point, 4 runs (164 atoms): 473 to 563 s each on 16 vCPUs (AMD EPYC)."]}